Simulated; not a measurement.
{"formula": "ScAu", "space_group": "P2_1/m", "property": "relaxed structure and formation energy", "method": {"name": "r²SCAN", "program": "our DFT code", "known_error": "On alloys and other crystals with few anions or none in our tests, it missed measured formation enthalpies by 0.05 eV per atom and volumes by 1.5% on average. Its competing phases and elements may have used any of our builds. Put on one zero, their energies agreed within 0.13 meV per atom in nine of ten, but about one magnetic run in fifty ended in another state."}, "notes": ["The values with spin–orbit coupling rest on a further run, with no atom moved. All the others leave it out. In our tests on six compounds, our DFT code and VASP differed by 0.01 eV per atom on average in the coupling's effect on the formation energy.", "The hull is built from a list of measured and predicted phases of these elements, in the same method. Most of those were relaxed by a learned potential and then loosely by DFT, which in a few left the potential's cell as it was.", "In our tests the cohesive energies of 22 transition metals missed by 0.4 eV per atom on average, and a compound carries its elements' errors in proportion.", "The states at the Fermi level are averaged over about 0.1 eV.", "The formation energy is relative to hcp Sc (ferromagnetic in r²SCAN, unlike the real metal; the moments lower that metal by about 40 meV per Sc atom) and fcc Au."], "structure": {"cell": {"a": 3.39, "b": 4.503, "c": 5.355, "beta": 103.16}, "sites": [["Sc", "2e", 0.1158, 0.25, 0.2819], ["Au", "2e", 0.4219, 0.25, 0.8205]], "relaxed_in": "r²SCAN", "before_relaxation": {"source": "a calculated one from the Alexandria database", "space_group": "P2_1/m", "cell": {"a": 3.393, "b": 4.61, "c": 5.214, "beta": 98.98}, "sites": [["Sc", "2e", 0.0821, 0.25, 0.276], ["Au", "2e", 0.438, 0.25, 0.8125]]}}, "values": {"formation_energy_eV_per_atom": -0.862, "energy_above_hull_meV_per_atom": 0, "cohesive_energy_eV_per_atom": 4.59, "band_gap_eV": 0.0, "states_at_fermi_level_per_eV_per_atom": 0.7, "unenhanced_sommerfeld_coefficient_mJ_per_K2_per_mol_of_atoms": 1.65, "density_g_per_cm3": 10.09, "volume_Å3_per_atom": 19.9, "magnetic_order": "none", "formation_energy_with_spin_orbit_eV_per_atom": -0.908, "band_gap_with_spin_orbit_eV": 0.0, "states_at_fermi_level_with_spin_orbit_per_eV_per_atom": 0.67, "dimensions_of_bonding": 3, "is_polar": false, "nearest_neighbours_Å": {"Sc–Au": 2.83}, "neighbours": {"Sc": "7 Au at 2.83 to 3.00 Å and 4 Sc (2 at 3.39 and 2 at 3.46 Å)", "Au": "7 Sc at 2.83 to 3.00 Å and 2 Au at 2.93 Å"}, "lowest_mixture_of_other_formulas": [{"formula": "Sc2Au3", "space_group": "I4/mmm", "share_of_atoms": 0.625, "formation_energy_eV_per_atom": -0.858, "structure_is_from": "Alexandria"}, {"formula": "Sc2Au", "space_group": "Pnma", "share_of_atoms": 0.375, "formation_energy_eV_per_atom": -0.715, "structure_is_from": "the Materials Project"}], "energy_above_that_mixture_meV_per_atom": -57}, "measured": ["Measured on ScAu (CsCl type, Pm-3m): band gap 0 eV (a metal, no gap).", "Measured on AuSc (Pm-3m): formation enthalpy -152 kJ/mol, or -0.789 eV/atom.", "Measured on AuSc (Pm-3m): formation enthalpy -152 kJ/mol.", "Measured on ScAu (Pm-3m): volume 19.14 Å³/atom (diffraction)."], "notes_on_the_results": {"notes": ["DFT reaches this structure both by itself and after a learned potential has taken the relaxation's first steps. No distortion of lower symmetry was looked for, except any that an order of spins or orbitals brings, so the crystal may be unstable against one.", "Another structure of this formula, one built by analogy with a form of YAu, in space group Cmcm, lies 2 meV per atom above the crystal, which counts as a tie, and has nearly the same volume.", "Another structure of this formula, a measured one (COD 1510291) in space group Pm-3m, lies 6 meV per atom above the crystal.", "No lower state came from starting with parallel or opposed spins."]}, "run_times": {"relaxation_and_ground_state": ["The learned potential PET-MAD, first guess at the structure, which DFT may not use (4 atoms): 9 s on 4 vCPUs (Intel Xeon).", "Our DFT code, r²SCAN single point, 11 runs: from 9 s (4 atoms, 400 k-points, light settings) to 30 s (8 atoms, 216 k-points, spin-polarised, light settings) on 4 vCPUs (AMD EPYC), summing to 2.6 min.", "Our DFT code, r²SCAN single point, 2 runs (8 atoms, 240 k-points, spin-polarised, light settings): 7 to 11 s each on 16 vCPUs (AMD EPYC).", "Our DFT code, r²SCAN relaxation, 2 runs (4 atoms): 11 s (480 k-points, 8 steps) and 28 s (2,700 k-points, 7 steps) on 16 vCPUs (AMD EPYC).", "Our DFT code, r²SCAN relaxation (4 atoms, 180 k-points, 8 steps): 10 s on 4 vCPUs (AMD EPYC).", "Our DFT code, r²SCAN single point with band energies (4 atoms, 588 k-points, bands at 730 k-points): 8 s on 16 vCPUs (AMD EPYC).", "Our DFT code, r²SCAN single point with density of states (4 atoms, 1,764 k-points): 12 s on 16 vCPUs (AMD EPYC).", "Our DFT code, r²SCAN+SOC single point with density of states (4 atoms, 1,764 k-points): 33 s on 16 vCPUs (AMD EPYC).", "Together these used 41 vCPU-minutes."]}}